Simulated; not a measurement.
{"formula": "C2H2KN9", "space_group": "P2_1/c", "property": "orbital make-up of the electronic states", "method": {"name": "r²SCAN+rVV10, with Löwdin's projections of the states", "program": "our DFT code", "known_error": "In our tests on 61 crystals, our DFT code and VASP agreed within 0.05 eV on a centre and 1 point on a share nine times in ten, but another choice of orbitals often changes a share by 10 to 60% of itself, and typically moves a centre by 0.1 eV, or by 0.3 for an early metal's d and 0.7 for a metal's p."}, "notes": ["Our DFT code projects the states on free atoms' orbitals, made orthogonal by Löwdin's method, and our own script averages over energy, so counts and shares are approximate.", "A shell's centre is the mean energy of the middle 80% of its filled states, over all its element's atoms, and its marks are the means around their 10% and 90% points. Its count includes its share of the bonds, so a formally empty shell has one too.", "Energies are from the valence-band top, and states are counted down to −12 eV, or −17 for K 3p. A shell may have gaps between its marks, so its centre is a mean and needn't be a level. Weight in a distant band can pull a mark far out, and the centre too.", "The shares of the highest filled and the lowest empty state are means over any states that are degenerate with them. Those within 0.3 eV can differ, since a flatter band nearby can outweigh that state.", "The rest of the states lies in shells that aren't named, such as most elements' outer s, or in no orbital, as between the atoms. Most metals' empty p shells aren't projected on, so their neighbours' counts and shares take in part of that weight.", "The remaining notes are on the crystal's structure and ground state.", "The gap in r²SCAN+rVV10 is typically 20 to 30% too narrow, by our tests."], "caution": "Some of these results are doubtful; see the notes after them.", "values": {"filled_shells": {"K 3p": {"electrons_per_atom": 6.0, "centre_eV": -11.83, "lower_mark_eV": -12.1, "upper_mark_eV": -11.6}, "C 2p": {"electrons_per_atom": 1.9, "centre_eV": -6.14, "lower_mark_eV": -10.5, "upper_mark_eV": -1.5}, "N 2p": {"electrons_per_atom": 3.2, "centre_eV": -4.24, "lower_mark_eV": -9.4, "upper_mark_eV": -1.1}, "H 1s": {"electrons_per_atom": 0.5, "centre_eV": -7.87, "lower_mark_eV": -10.2, "upper_mark_eV": -5.8}}, "shares_within_0.3_eV_of_the_valence_band_top_percent": {"N 2p": 94, "C 2p": 4, "the rest": 1}, "shares_within_0.3_eV_of_the_conduction_band_bottom_percent": {"N 2p": 85, "C 2p": 11, "the rest": 4}, "shares_of_the_highest_filled_state_percent": {"N 2p": 94, "C 2p": 5, "the rest": 1}, "shares_of_the_lowest_empty_state_percent": {"N 2p": 86, "C 2p": 8, "the rest": 5}}, "structure": {"cell": {"a": 7.731, "b": 11.837, "c": 7.179, "beta": 101.21}, "sites": [["K", "4e", 0.1431, 0.238, 0.0725], ["C", "4e", 0.1813, 0.5604, 0.1977], ["C", "4e", 0.4889, 0.6022, 0.1745], ["N", "4e", 0.0158, 0.595, 0.1847], ["N", "4e", 0.0634, 0.0056, 0.253], ["N", "4e", 0.0495, 0.0762, 0.7942], ["N", "4e", 0.2086, 0.0443, 0.7644], ["N", "4e", 0.2845, 0.7303, 0.0669], ["N", "4e", 0.3134, 0.6249, 0.1465], ["N", "4e", 0.4329, 0.1919, 0.3872], ["N", "4e", 0.4342, 0.0083, 0.2505], ["N", "4e", 0.4363, 0.7332, 0.5492], ["H", "4e", 0.3007, -0.0005, 0.2416], ["H", "4e", 0.5057, 0.5511, 0.6979]], "relaxed_in": "r²SCAN+rVV10", "starting_structure": "a measured one from the Crystallography Open Database"}, "ground_state": {"method": "r²SCAN+rVV10", "program": "our DFT code", "energy_above_hull_meV_per_atom": 220, "magnetic_order": "none"}, "notes_on_the_results": {"notes": ["What a shell has below the lowest energy that is counted, as in the 2s bands of N, O and F, is left out, so its count can be short. That limit may run through a band here, so the marks and centres of C 2p and H 1s may depend on it.", "The highest energy at which K 3p holds most of the states is −11.60 eV, and the next band begins 1.10 eV above that."]}, "run_times": {"this_property": ["Our DFT code, r²SCAN+rVV10 single point with density of states (56 atoms, 48 k-points, 320-point k-mesh for the density of states): 2.2 min on 16 vCPUs (AMD EPYC)."]}}